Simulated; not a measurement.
{"series": "added X (4.4 per nm², or 1 for each (1×1) cell of the unreconstructed face), on bare GaAs(110)", "what_changes": "the halogen X", "about": "These values are gathered from the members' own records, and the series may have further members that aren't given here. A pair of members is compared in the methods that have both. The methods disagree on it if two put it in opposite orders, each by more than any stated margin, and it's otherwise too close to tell if one is within that margin. Signs are counted likewise. A percentage is null where the mean size is within the margin. Agreement between methods doesn't show that they're right.", "quantities": [{"quantity": "the mean energy of 1/2 X₂(g) → X(surface), in eV", "methods_and_checks": ["r²SCAN+rVV10, on the lowest structures that a search on learned potentials and DFT's relaxations found. A mean or a change counts from the starting surface. RPBE, rev-vdW-DF2 and HSE06 are single points on the r²SCAN+rVV10 structures and lattice, and of those only rev-vdW-DF2 has dispersion. The cell keeps the untreated lattice, so a modified layer can be strained. Energies have no zero-point, thermal or spin–orbit terms, and none is a barrier. Against measurements, r²SCAN+rVV10 overbound atoms on metals by a mean 12% of their bonds (28% for halogens), where RPBE erred by 5%, and its shifts of levels were off by 38%. Both missed our marks. No binding energy was checked on a semiconductor."], "members": [{"member": "F", "note": "Back bonds broken in the cell: 5. Added atoms that lie beneath a neighbour: 0. Atoms other than H, N, O, S and halogens that lie over 1.2 Å from the starting places that they best match: 2 As (up to 3.3 Å) and 1 Ga (up to 3.2 Å; 1 lifted by over 1.5 Å, and at most 1.6). New bonds among the surface's own atoms: 3 As–As and 1 As–Ga.", "r²SCAN+rVV10": -3.58, "RPBE": -3.19, "rev-vdW-DF2": -3.39, "HSE06": -3.43}, {"member": "Cl", "note": "Back bonds broken in the cell: 5. Added atoms that lie beneath a neighbour: 0. Atoms other than H, N, O, S and halogens that lie over 1.2 Å from the starting places that they best match: 2 As (up to 3.6 Å) and 1 Ga (up to 3.6 Å; 1 lifted by over 1.5 Å, and at most 1.8). New bonds among the surface's own atoms: 3 As–As and 1 As–Ga.", "r²SCAN+rVV10": -2.0, "RPBE": -1.54, "rev-vdW-DF2": -1.83, "HSE06": -1.76}, {"member": "Br", "note": "Back bonds broken in the cell: 5. Added atoms that lie beneath a neighbour: 0. Atoms other than H, N, O, S and halogens that lie over 1.2 Å from the starting places that they best match: 2 As (up to 3.7 Å) and 1 Ga (up to 3.7 Å; 1 lifted by over 1.5 Å, and at most 1.9). New bonds among the surface's own atoms: 3 As–As and 1 As–Ga.", "r²SCAN+rVV10": -1.72, "RPBE": -1.2, "rev-vdW-DF2": -1.55, "HSE06": -1.46}], "agreement": {"margin": 0.03, "all methods": {"on_each_member's_sign": {"agree": 3, "disagree": 0}, "on_each_pair's_order": {"agree": 3, "disagree": 0}}, "RPBE against r²SCAN+rVV10": {"on_each_member's_sign": {"agree": 3, "disagree": 0}, "on_each_pair's_order": {"agree": 3, "disagree": 0}, "mean_difference": 0.457, "mean_absolute_difference_as_percent_of_the_mean_size": 18.8, "mean_absolute_difference_in_changes_between_members_as_percent_of_their_mean_size": 7.0}, "rev-vdW-DF2 against r²SCAN+rVV10": {"on_each_member's_sign": {"agree": 3, "disagree": 0}, "on_each_pair's_order": {"agree": 3, "disagree": 0}, "mean_difference": 0.177, "mean_absolute_difference_as_percent_of_the_mean_size": 7.3, "mean_absolute_difference_in_changes_between_members_as_percent_of_their_mean_size": 1.1}, "HSE06 against r²SCAN+rVV10": {"on_each_member's_sign": {"agree": 3, "disagree": 0}, "on_each_pair's_order": {"agree": 3, "disagree": 0}, "mean_difference": 0.217, "mean_absolute_difference_as_percent_of_the_mean_size": 8.9, "mean_absolute_difference_in_changes_between_members_as_percent_of_their_mean_size": 5.9}}}, {"quantity": "the rise of the vacuum level over the slab's inside, in eV", "methods_and_checks": ["r²SCAN+rVV10, on the lowest structures that a search on learned potentials and DFT's relaxations found. A mean or a change counts from the starting surface. RPBE, rev-vdW-DF2 and HSE06 are single points on the r²SCAN+rVV10 structures and lattice, and of those only rev-vdW-DF2 has dispersion. The cell keeps the untreated lattice, so a modified layer can be strained. Energies have no zero-point, thermal or spin–orbit terms, and none is a barrier. Against measurements, r²SCAN+rVV10 overbound atoms on metals by a mean 12% of their bonds (28% for halogens), where RPBE erred by 5%, and its shifts of levels were off by 38%. Both missed our marks. No binding energy was checked on a semiconductor. A rebuilt layer's shift of levels depends on the structure that its search ended in, which all the methods share. In 76 such layers a second search moved it by a mean 22% (0.24 eV) in r²SCAN+rVV10, and by up to 2 eV, with a change of sign. It moved 78 plain overlayers' shifts by a mean 4%, and seven of those by 0.05 to 0.5 eV."], "members": [{"member": "F", "r²SCAN+rVV10": 1.23, "RPBE": 1.21, "rev-vdW-DF2": 1.22, "HSE06": 1.29}, {"member": "Cl", "r²SCAN+rVV10": 1.07, "RPBE": 1.08, "rev-vdW-DF2": 1.05, "HSE06": 1.13}, {"member": "Br", "r²SCAN+rVV10": 0.93, "RPBE": 0.93, "rev-vdW-DF2": 0.9, "HSE06": 0.99}], "agreement": {"margin": 0.03, "all methods": {"on_each_member's_sign": {"agree": 3, "disagree": 0}, "on_each_pair's_order": {"agree": 3, "disagree": 0}}, "RPBE against r²SCAN+rVV10": {"on_each_member's_sign": {"agree": 3, "disagree": 0}, "on_each_pair's_order": {"agree": 3, "disagree": 0}, "mean_difference": -0.00333, "mean_absolute_difference_as_percent_of_the_mean_size": 0.9, "mean_absolute_difference_in_changes_between_members_as_percent_of_their_mean_size": 10.0}, "rev-vdW-DF2 against r²SCAN+rVV10": {"on_each_member's_sign": {"agree": 3, "disagree": 0}, "on_each_pair's_order": {"agree": 3, "disagree": 0}, "mean_difference": -0.02, "mean_absolute_difference_as_percent_of_the_mean_size": 1.9, "mean_absolute_difference_in_changes_between_members_as_percent_of_their_mean_size": 6.7}, "HSE06 against r²SCAN+rVV10": {"on_each_member's_sign": {"agree": 3, "disagree": 0}, "on_each_pair's_order": {"agree": 3, "disagree": 0}, "mean_difference": 0.06, "mean_absolute_difference_as_percent_of_the_mean_size": 5.6, "mean_absolute_difference_in_changes_between_members_as_percent_of_their_mean_size": 0.0}}}, {"quantity": "the energy to take off GaX(g), in eV", "methods_and_checks": ["r²SCAN+rVV10. Each value is one local removal from the lowest structure that a search found, with ligands from within 5 Å. What stays behind was only relaxed, so a value is an upper bound, and can jump by several eV between members with the atom that was within reach and how well its hole heals. All the methods share those structures, so their agreement doesn't make such a jump a trend in etching. None has been checked against a measurement. RPBE, rev-vdW-DF2 and HSE06 are single points on the r²SCAN+rVV10 structures and lattice, and of those only rev-vdW-DF2 has dispersion. The cell keeps the untreated lattice, so a modified layer can be strained. Energies have no zero-point, thermal or spin–orbit terms, and none is a barrier."], "members": [{"member": "F", "note": "Bonds cut: 3 As–Ga. It had 1 of its 1 ligand already. With the rest in its lowest known form it would be 2.70 eV in r²SCAN+rVV10.", "r²SCAN+rVV10": 2.94, "RPBE": 1.62, "rev-vdW-DF2": 2.07, "HSE06": 2.53}, {"member": "Cl", "note": "Bonds cut: 2 As–Ga and 1 Ga–Cl. It had 1 of its 1 ligand already.", "r²SCAN+rVV10": 2.78, "RPBE": 1.54, "rev-vdW-DF2": 2.1, "HSE06": 2.35}, {"member": "Br", "note": "Bonds cut: 2 As–Ga and 1 Ga–Br. It had 1 of its 1 ligand already.", "r²SCAN+rVV10": 2.76, "RPBE": 1.47, "rev-vdW-DF2": 2.09, "HSE06": 2.29}], "agreement": {"margin": 0.03, "all methods": {"on_each_member's_sign": {"agree": 3, "disagree": 0}, "on_each_pair's_order": {"agree": 0, "disagree": 0, "too_close_to_tell": 3}}, "RPBE against r²SCAN+rVV10": {"on_each_member's_sign": {"agree": 3, "disagree": 0}, "on_each_pair's_order": {"agree": 2, "disagree": 0, "too_close_to_tell": 1}, "mean_difference": -1.28, "mean_absolute_difference_as_percent_of_the_mean_size": 45.4, "mean_absolute_difference_in_changes_between_members_as_percent_of_their_mean_size": 44.4}, "rev-vdW-DF2 against r²SCAN+rVV10": {"on_each_member's_sign": {"agree": 3, "disagree": 0}, "on_each_pair's_order": {"agree": 0, "disagree": 0, "too_close_to_tell": 3}, "mean_difference": -0.74, "mean_absolute_difference_as_percent_of_the_mean_size": 26.2, "mean_absolute_difference_in_changes_between_members_as_percent_of_their_mean_size": 111.1}, "HSE06 against r²SCAN+rVV10": {"on_each_member's_sign": {"agree": 3, "disagree": 0}, "on_each_pair's_order": {"agree": 2, "disagree": 0, "too_close_to_tell": 1}, "mean_difference": -0.437, "mean_absolute_difference_as_percent_of_the_mean_size": 15.4, "mean_absolute_difference_in_changes_between_members_as_percent_of_their_mean_size": 33.3}}}, {"quantity": "the energy to take off GaX₃(g), in eV", "methods_and_checks": ["r²SCAN+rVV10. Each value is one local removal from the lowest structure that a search found, with ligands from within 5 Å. What stays behind was only relaxed, so a value is an upper bound, and can jump by several eV between members with the atom that was within reach and how well its hole heals. All the methods share those structures, so their agreement doesn't make such a jump a trend in etching. None has been checked against a measurement. RPBE, rev-vdW-DF2 and HSE06 are single points on the r²SCAN+rVV10 structures and lattice, and of those only rev-vdW-DF2 has dispersion. The cell keeps the untreated lattice, so a modified layer can be strained. Energies have no zero-point, thermal or spin–orbit terms, and none is a barrier."], "members": [{"member": "F", "note": "Bonds cut: 3 As–Ga and 2 Ga–F. It had 1 of its 3 ligands, and took 2 from other atoms. With the rest in its lowest known form it would be 2.98 eV in r²SCAN+rVV10.", "r²SCAN+rVV10": 3.17, "RPBE": 2.09, "rev-vdW-DF2": 2.62, "HSE06": 2.73}, {"member": "Cl", "note": "Bonds cut: 3 As–Ga and 2 Ga–Cl. It had 1 of its 3 ligands, and took 2 from other atoms.", "r²SCAN+rVV10": 3.12, "RPBE": 1.7, "rev-vdW-DF2": 2.58, "HSE06": 2.49}, {"member": "Br", "note": "Bonds cut: 3 As–Ga and 3 Ga–Br. It had 1 of its 3 ligands, and took 2 from other atoms. With the rest in its lowest known form it would be 2.93 eV in r²SCAN+rVV10.", "r²SCAN+rVV10": 3.78, "RPBE": 1.78, "rev-vdW-DF2": 3.12, "HSE06": 2.92}], "agreement": {"margin": 0.03, "all methods": {"on_each_member's_sign": {"agree": 3, "disagree": 0}, "on_each_pair's_order": {"agree": 2, "disagree": 1}}, "RPBE against r²SCAN+rVV10": {"on_each_member's_sign": {"agree": 3, "disagree": 0}, "on_each_pair's_order": {"agree": 2, "disagree": 1}, "mean_difference": -1.5, "mean_absolute_difference_as_percent_of_the_mean_size": 44.7, "mean_absolute_difference_in_changes_between_members_as_percent_of_their_mean_size": 139.4}, "rev-vdW-DF2 against r²SCAN+rVV10": {"on_each_member's_sign": {"agree": 3, "disagree": 0}, "on_each_pair's_order": {"agree": 3, "disagree": 0}, "mean_difference": -0.583, "mean_absolute_difference_as_percent_of_the_mean_size": 17.4, "mean_absolute_difference_in_changes_between_members_as_percent_of_their_mean_size": 18.2}, "HSE06 against r²SCAN+rVV10": {"on_each_member's_sign": {"agree": 3, "disagree": 0}, "on_each_pair's_order": {"agree": 3, "disagree": 0}, "mean_difference": -0.643, "mean_absolute_difference_as_percent_of_the_mean_size": 19.2, "mean_absolute_difference_in_changes_between_members_as_percent_of_their_mean_size": 63.6}}}, {"quantity": "the energy to take off AsX₃(g), in eV", "methods_and_checks": ["r²SCAN+rVV10. Each value is one local removal from the lowest structure that a search found, with ligands from within 5 Å. What stays behind was only relaxed, so a value is an upper bound, and can jump by several eV between members with the atom that was within reach and how well its hole heals. All the methods share those structures, so their agreement doesn't make such a jump a trend in etching. None has been checked against a measurement. RPBE, rev-vdW-DF2 and HSE06 are single points on the r²SCAN+rVV10 structures and lattice, and of those only rev-vdW-DF2 has dispersion. The cell keeps the untreated lattice, so a modified layer can be strained. Energies have no zero-point, thermal or spin–orbit terms, and none is a barrier."], "members": [{"member": "F", "note": "Bonds cut: 2 As–As, 1 As–Ga and 5 Ga–F. It had none of its 3 ligands, and took 3 from other atoms. With the rest in its lowest known form it would be 4.01 eV in r²SCAN+rVV10.", "r²SCAN+rVV10": 5.43, "RPBE": 3.8, "rev-vdW-DF2": 4.58, "HSE06": 4.8}, {"member": "Cl", "note": "Bonds cut: 2 As–As, 1 As–Ga and 5 Ga–Cl. It had none of its 3 ligands, and took 3 from other atoms.", "r²SCAN+rVV10": 5.74, "RPBE": 3.39, "rev-vdW-DF2": 4.68, "HSE06": 4.82}, {"member": "Br", "note": "Bonds cut: 2 As–As, 1 As–Ga and 5 Ga–Br. It had none of its 3 ligands, and took 3 from other atoms.", "r²SCAN+rVV10": 5.68, "RPBE": 3.13, "rev-vdW-DF2": 4.6, "HSE06": 4.68}], "agreement": {"margin": 0.03, "all methods": {"on_each_member's_sign": {"agree": 3, "disagree": 0}, "on_each_pair's_order": {"agree": 1, "disagree": 2}}, "RPBE against r²SCAN+rVV10": {"on_each_member's_sign": {"agree": 3, "disagree": 0}, "on_each_pair's_order": {"agree": 1, "disagree": 2}, "mean_difference": -2.18, "mean_absolute_difference_as_percent_of_the_mean_size": 38.8, "mean_absolute_difference_in_changes_between_members_as_percent_of_their_mean_size": 296.8}, "rev-vdW-DF2 against r²SCAN+rVV10": {"on_each_member's_sign": {"agree": 3, "disagree": 0}, "on_each_pair's_order": {"agree": 2, "disagree": 0, "too_close_to_tell": 1}, "mean_difference": -0.997, "mean_absolute_difference_as_percent_of_the_mean_size": 17.7, "mean_absolute_difference_in_changes_between_members_as_percent_of_their_mean_size": 74.2}, "HSE06 against r²SCAN+rVV10": {"on_each_member's_sign": {"agree": 3, "disagree": 0}, "on_each_pair's_order": {"agree": 1, "disagree": 1, "too_close_to_tell": 1}, "mean_difference": -0.85, "mean_absolute_difference_as_percent_of_the_mean_size": 15.1, "mean_absolute_difference_in_changes_between_members_as_percent_of_their_mean_size": 119.4}}}]}